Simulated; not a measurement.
{"formula": "BaGaSi", "space_group": "P-6m2", "property": "plasma frequency and Fermi velocity", "method": {"name": "r²SCAN", "program": "The DFT code and BoltzTraP2 26.3.1", "known_error": "In our tests on 28 metals, its plasma frequencies missed the measured ones by 13% in the median and were mostly too high, most of all in the magnets Fe and FeSn, at 1.7 and 2.6 times the measured."}, "notes": ["BoltzTraP2 interpolated the bands from 520 irreducible k-points. The sums over the Fermi surface are at 300 K, without spin–orbit coupling. The plasma frequency is Drude's, unscreened. All electrons are taken to have one mean free path λ, which isn't calculated. Correlations that make electrons heavier are left out."], "structure": {"cell": {"a": 4.234, "c": 5.164}, "sites": [["Ba", "1a", 0, 0, 0], ["Ga", "1d", "1/3", "2/3", 0.5], ["Si", "1f", "2/3", "1/3", 0.5]], "relaxed_in": "r²SCAN", "starting_structure": "a calculated one from the Materials Project"}, "values": {"plasma_frequency_eV": 3.49, "rms_fermi_velocity_1e5_m_per_s": 5.58, "resistivity_times_mean_free_path_1e-16_ohm_m2": 23.0, "lowest_plasma_frequency_eV": 2.24, "highest_plasma_frequency_eV": 3.97, "resistivity_times_mean_free_path_along_best_axis_1e-16_ohm_m2": 18.0, "resistivity_times_mean_free_path_along_worst_axis_1e-16_ohm_m2": 51.9}, "ground_state": {"method": "r²SCAN", "program": "dft", "energy_above_hull_meV_per_atom": 0, "magnetic_order": "none"}, "notes_on_the_results": {"notes": ["The plasma frequency is 3.97 eV in the ab plane and 2.24 along c, with a root mean square of 3.49. On their own k-mesh, these sums have 0.40 states per eV and atom at the Fermi level.", "The resistivity times λ is 18.0 × 10⁻¹⁶ Ω m² in the ab plane and 51.9 along c, with a harmonic mean of 23.0."]}, "run_times": {"this_property": ["r²SCAN single point with band energies, 5 runs (3 atoms, 648 k-points): from 9 s (bands at 80 k-points) to 18 s (bands at 520 k-points) on 4 vCPUs (AMD EPYC), summing to 67 s.", "BoltzTraP2, band interpolation and Boltzmann transport, 3 runs (3 atoms, 2 bands): from 3 s (80 irreducible k-points) to 6 s (520 irreducible k-points) on 4 vCPUs, summing to 12 s.", "Together these used 5.3 vCPU-minutes."]}}